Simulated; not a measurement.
{"formula": "BaAg2SnS4", "space_group": "I222", "property": "relaxed structure and ground state", "method": {"name": "SCAN", "program": "VASP 6.6.1", "in_general": "The crystal is relaxed with density functional theory in VASP, a plane-wave PAW code, using SCAN, a meta-GGA functional, with spin. DFT starts from a learned potential's guess (PET-MAD or PET-OMat) where that lies near the starting structure, and from the starting structure too where the guess goes far. A few collinear magnetic orders are tried wherever a moment survives, and the relaxation keeps the starting symmetry unless such an order lowers it. All this is at 0 K, for perfectly ordered crystals, without zero-point energy, spin–orbit coupling, a Hubbard U or long-range dispersion forces. VASP gives the energies, forces and stresses, and our own optimiser moves the atoms and the cell, with the stress corrected for the finite cutoff."}, "structure": {"cell": {"a": 6.83, "b": 7.222, "c": 8.204}, "sites": [["Ag", "4i", 0, 0, 0.3162], ["Ba", "2b", 0.5, 0, 0], ["Sn", "2d", 0, 0.5, 0], ["S", "8k", 0.2038, 0.3092, 0.1697]], "relaxed_in": "SCAN", "starting_structure": "a measured one from the Crystallography Open Database", "before_relaxation": {"space_group": "I222", "cell": {"a": 6.854, "b": 7.127, "c": 8.117}, "sites": [["Ag", "4i", 0, 0, 0.2959], ["Ba", "2b", 0.5, 0, 0], ["Sn", "2d", 0, 0.5, 0], ["S", "8k", 0.2016, 0.3057, 0.1681]]}}, "values": {"volume_Å3_per_atom": 25.29, "density_g_per_cm3": 4.92, "formation_energy_eV_per_atom": -0.908, "band_gap_eV": 0.77, "least_direct_gap_eV": 1.22, "magnetic_order": "none"}, "measured": ["Measured at an unlisted temperature: a = 6.854 Å, b = 7.127 Å and c = 8.117 Å (Teske and Vetter, Zeitschrift für anorganische und allgemeine Chemie 427, 200, 1976; COD 1509717). The relaxed volume is 2.1% larger. In the measured cell, the relaxed fractional coordinates put every atom within 0.17 Å of its measured place."], "notes_on_the_results": {"notes": ["Relaxed BaAg₂SnS₄: space group I222, 8 atoms in the primitive cell, 25.29 Å³ per atom, 4.92 g/cm³", "Neighbours: Ag has 4 S (2 at 2.45 and 2 at 2.89 Å, the nearest two 175° apart) and 1 Ag at 3.02 Å [AgS₄, with angles of 89, 93, 131 and 175°]. Ba has 8 S (4 at 3.32 and 4 at 3.34 Å) [BaS₈ triangular dodecahedron]. Sn has 4 S at 2.40 Å [SnS₄ tetrahedron]. S has 1 Sn at 2.40 Å, 2 Ag at 2.45 and 2.89 Å and 2 Ba at 3.32 and 3.34 Å. The shortest Ag–Sn distance is 3.73 Å and Ag–Ba 3.91 Å.", "DFT ends in this structure both from the starting structure and from a learned potential's guess.", "Formation energy: −0.908 eV per atom, from fcc Ag (space group Fm-3m), bcc Ba (space group Im-3m), grey Sn (space group Fd-3m) and orthorhombic S₈ (space group Fddd).", "Magnetism: no moments survive from a start with parallel spins.", "Band gap (SCAN): 0.77 eV, indirect, from the zone-boundary point k = (0, 0, 1) to Γ. The least direct gap is 1.22 eV, at the zone-boundary point k = (0, 0, 1). Here k is in the reciprocal axes of the conventional cell."]}, "run_times": {"this_calculation": ["VASP, SCAN single point, 3 runs (8 atoms): from 2.8 min (3×3×3 k-mesh, spin-polarised, light settings) to 4.0 min (108 k-points) on 4 vCPUs (AMD EPYC), summing to 9.6 min.", "The learned potential PET-OMat, finite-difference Hessian to precondition DFT's relaxation, 2 runs (8 atoms): 8 to 12 s each on 4 vCPUs (Intel Xeon).", "VASP, SCAN relaxation, 2 runs (8 atoms, 3×3×3 k-mesh): 4.4 min (3 steps) and 6.7 min (5 steps) on 4 vCPUs (AMD EPYC).", "VASP, SCAN single point with band energies (8 atoms, 108 k-points, bands at 110 k-points): 5.8 min on 16 vCPUs (Intel Xeon).", "Together these used 3.0 vCPU-hours."]}}